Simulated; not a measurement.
{"step": "CN* → C* + N*", "face": "CsCl-type RuSi(110)", "about": "Part of a network of reactions for the thermal atomic layer deposition of RuSi on itself. The slab was cut from the crystal at rev-vdW-DF2's lattice (a = 2.931 Å), and is 6.3 Å thick, with its lowest 50% of atoms held and Ru and Si outermost. In rev-vdW-DF2 it had the lowest surface energy of 8 endings of 5 low-index faces that aren't polar, each in its smallest cell, at chemical potentials midway between those of the film's equilibria with its two neighbouring solids. In rev-vdW-DF2's tests of this slab with Cl, CO and an adatom, a finer k-mesh than the energies' moved an energy of adsorption by up to 0.03 eV (1.5%), a wider cell (where the site was the same) by 0.02 eV (1.1%), and more held layers by 0.04 eV (2.2%), where the percentages are of those energies' mean size. The film is taken to be this form of the crystal, though it may grow in another, or be amorphous.", "method": "Plane-wave PAW DFT in our DFT code. rev-vdW-DF2 made the structures and vibrations, from starts that learned potentials proposed, and r²SCAN+rVV10, optB88-vdW and RPBE are single points on those structures. optB88-vdW is close kin to rev-vdW-DF2, so their agreement shows little, and RPBE has no dispersion, so it binds large fragments too weakly. A star marks what is adsorbed. Each fragment is alone in its cell on a clean face, where a film that grows is crowded and rough. Energies are electronic, with no zero-point energy unless they say so. The slab is Ru32Si32, with its lowest 32 atoms held, in a cell of 0.97 nm² by 22.5 Å, with a dipole correction. Its k-mesh is 2×2 shifted for structures and 3×3 for energies, which are extrapolated from a Gaussian smearing of 0.2 eV. Each energy had a search for lower electronic states. rev-vdW-DF2's also tested for a magnet, and the other methods have spin only where it found one. Wavenumbers are with the slab held still, so by the reduced mass the stretch of a bond to one of its atoms is too low, by up to about half where that atom is much the lighter. Reactants and products are each at their lowest found, and apart, from runs that aren't among those timed here. Atoms count as bonded within 1.22 times the sum of their covalent radii plus 0.1 Å, and hollows of different stacking aren't told apart.", "search": "The learned potential PET-MAD began 18 scans and 40 guesses with the bonds half made, and refined the lowest, which it also tried at 24 other places. Another learned potential climbed from 32 copies of the lowest tops. DFT tried 1 of the lowest paths, and a lower one may exist. Moves between sites and conformers are taken to be faster than the step. One calculator jumped between all these structures, which is the likely cause of any warning on its trajectory's energy.", "known_errors": ["Against 15 barriers of small molecules on Ru, Rh, Ir and NiAl, derived from measurements (three are those of functionals that match molecular beams, one of them RPBE), the mean absolute error was 0.41 eV (46% of the mean size) in rev-vdW-DF2, 0.50 (55%) in r²SCAN+rVV10, 0.35 (39%) in optB88-vdW and 0.16 (18%) in RPBE. On average rev-vdW-DF2 put the 7 from the gas 0.56 eV (77%) too low, the 5 splittings on the surface 0.29 eV (31%) too low and the 3 recombinations 0.28 eV (22%) too high. In rev-vdW-DF2, 29 differences between them of over 0.2 eV (0.87 on average) were 58% off, and 86% had the right sign. So rev-vdW-DF2 missed our pass mark (0.2 eV and 25%, with differences under 50% off and 85% right in sign). RPBE met it. Trends between faces are barely tested. No measured case had a halogen, a precursor or a large ligand, or was on Mo or a silicide.", "A random 162 steps were searched again on PET-MAD alone, about three times as hard and from another seed. In rev-vdW-DF2 its top was over 0.1 eV lower (about 14% of a typical barrier) in 24, and that much higher in 11. Only 10 of the lower ones were converged saddles that lead to the products, and those were at most 0.5 eV lower.", "As a test of the program alone, VASP made r²SCAN+rVV10 single points on the same structures for 1099 steps of smaller fragments without spin. Its barriers differed from our DFT code's by a mean 0.004 eV (0.6% of their mean size), and by at most 0.03."], "outcome": "The top is a saddle that was converged on DFT's forces, with a negative curvature along its mode. DFT relaxations from its two sides gave the structures before and after it. Those could stop at 0.05 eV/Å, so either may be a shelf and no true minimum.", "top_above_the_reactants_eV": {"rev-vdW-DF2": 2.17, "r²SCAN+rVV10": 2.19, "optB88-vdW": 2.23, "RPBE": 2.62, "range": "0.45 eV, 20% of their mean size (0.06 eV without RPBE)"}, "reaction_energy_eV": {"rev-vdW-DF2": 0.29, "r²SCAN+rVV10": 0.19, "optB88-vdW": 0.33, "RPBE": 0.87, "range": "0.68 eV, 162% of their mean size (0.14 eV without RPBE)", "signs": "agree"}, "rates": {"about": "By transition-state theory, at kT/h over the highest in free energy of the top and the two sides, with no tunnelling, diffusion or count of equivalent paths. Where two fragments meet, a constant is per site, and is to be multiplied by both coverages. The adsorbate's atoms vibrate harmonically on a rigid slab, with imaginary modes and those under 50 cm⁻¹ raised to that, which understates the entropy of what is loosely bound.", "°C": [200, 300, 400], "forward": {"rev-vdW-DF2_zero_point_change_to_the_top_eV": -0.04, "rev-vdW-DF2_prefactor_over_the_top_at_300_°C_per_s": "6.7e+11", "log10_rate_constant_per_s": {"rev-vdW-DF2": [-10.9, -6.9, -4.2], "r²SCAN+rVV10": [-11.1, -7.1, -4.3], "optB88-vdW": [-11.5, -7.4, -4.6], "RPBE": [-15.7, -10.9, -7.5], "range": [4.8, 4.0, 3.3], "range_without_RPBE": [0.6, 0.5, 0.4]}}, "backward": {"rev-vdW-DF2_zero_point_change_to_the_top_eV": -0.05, "rev-vdW-DF2_prefactor_over_the_top_at_300_°C_per_s": "1.1e+13", "log10_rate_constant_per_s": {"rev-vdW-DF2": [-6.5, -3.1, -0.6], "r²SCAN+rVV10": [-7.8, -4.1, -1.5], "optB88-vdW": [-6.8, -3.3, -0.8], "RPBE": [-5.1, -1.9, 0.3], "range": [2.7, 2.2, 1.8], "range_without_RPBE": [1.3, 1.0, 0.9]}}}, "in_rev-vdW-DF2": {"apart": {"CN*": "C to 2 Ru; N to 1 Ru", "C*": "C to 3 Ru and 2 Si", "N*": "N to 2 Ru and 1 Si"}, "along_the_path": {"before": {"eV_against_the_top_on_the_structures_mesh": -2.24, "parting_C1–N2_Å": 1.19, "bonded": "C to 2 Ru"}, "top": {"eV_against_the_top_on_the_structures_mesh": 0.0, "parting_C1–N2_Å": 1.82, "bonded": "C to 3 Ru and 2 Si; N to 2 Ru and 1 Si"}, "after": {"eV_against_the_top_on_the_structures_mesh": -1.25, "parting_C1–N2_Å": 2.59, "bonded": "C to 3 Ru and 2 Si; N to 2 Ru and 1 Si"}}, "at_the_top": {"bonds_to_the_slab_Å": {"C1–Si(s)": [1.86, 1.97], "C1–Ru(s)": [2.15, 2.16, 2.19], "N2–Si(s)": [1.73], "N2–Ru(s)": [2.06, 2.36]}, "own_bonds_Å": {"C1–N2": 1.82}, "bader_charge_e": -2.55, "bader_charges_e": {"C1": -1.34, "N2": -1.22}, "work_function_eV": {"clean": 5.14, "with_it": 5.2}, "d_band_centre_of_the_bonded_atoms_when_clean_eV": -1.4, "largest_move_of_a_slab_atom_Å": 0.56, "wavenumbers_cm-1": "386i 326 409 469 636 671", "structure_Å": "C1 0.00 0.00 0.00; N2 -1.44 -0.43 1.02; Ru(s) 0.01 -0.07 -2.16; Si(s) 1.12 1.46 0.27; Si(s) -0.78 -1.80 0.20; Ru(s) -1.76 1.21 -0.16; Ru(s) 1.76 -1.30 -0.17; Ru(s) -3.36 -1.21 -0.11"}}, "run_times": ["a search for a fragment's poses with the learned potential PET-MAD (66 atoms): 77 s on 16 vCPUs (AMD EPYC).", "a search for a step's saddles with the learned potential PET-MAD (66 atoms): 156 s on 16 vCPUs (AMD EPYC).", "rev-vdW-DF2 search for a saddle and its ends in our DFT code, with the learned potential PET-MAD choosing the steps (66 atoms): 1,450 s on 16 vCPUs (Intel Xeon).", "rev-vdW-DF2 relaxation of a slab in our DFT code (64 atoms): 22 s on 16 vCPUs (AMD EPYC).", "rev-vdW-DF2 single point on a slab in our DFT code, with a search for lower electronic states, 3 runs (64 to 66 atoms): 13 to 146 s each on 16 vCPUs (AMD EPYC).", "r²SCAN+rVV10 single point on a slab in our DFT code, with a search for lower electronic states, 2 runs (64 to 66 atoms): 57 to 110 s each on 16 vCPUs (AMD EPYC).", "optB88-vdW single point on a slab in our DFT code, with a search for lower electronic states, 2 runs (64 to 66 atoms): 25 to 29 s each on 16 vCPUs (AMD EPYC).", "RPBE single point on a slab in our DFT code, with a search for lower electronic states, 2 runs (64 to 66 atoms): 15 to 26 s each on 16 vCPUs (AMD EPYC, Intel Xeon).", "searches for saddles and their ends with a learned potential, and not DFT (66 atoms): 15 s on one shared H100.", "rev-vdW-DF2 force constants of an adsorbate by finite differences in our DFT code (66 atoms): 142 s on 16 vCPUs (AMD EPYC)."]}